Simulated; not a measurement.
{"formula": "Ba2Zn2SbAsF2", "space_group": "P4mm", "property": "elastic stiffness", "method": {"name": "r²SCAN, from the stresses under strains of about 1% with the atoms relaxed, at 0 K", "program": "dft", "known_error": "In our tests of r²SCAN on semiconductors and insulators without moments, the bulk modulus was typically 6% from the measured one (167 crystals), and the shear modulus 4%, mostly too high (57). The strained cells have tetrahedra with Blöchl's correction."}, "notes": ["The constants are the independent ones, in Voigt's notation, with x along a and y in the plane of a and b.", "The first three moduli are a polycrystal's, as Hill's means of Reuss's and Voigt's bounds, and they give the sound speeds and the Debye temperature. The hydrostatic bulk modulus is a single crystal's, in the limit of zero pressure. The minimum conductivity is Cahill's estimate of what vibrations alone would carry in the same solid fully disordered, at high temperature, and isn't the crystal's.", "An elastically stable crystal can still have unstable vibrations.", "The values leave out spin–orbit coupling.", "The remaining notes are on the crystal's structure and ground state.", "With spin–orbit coupling a gap in r²SCAN is usually too narrow, so it needn't be nearer the real one than the gap without."], "caution": "The crystal's structure or ground state is in some doubt; see the notes after the results.", "values": {"bulk_modulus_GPa": 50.8, "shear_modulus_GPa": 25.1, "young_modulus_GPa": 64.6, "poisson_ratio": 0.29, "elastically_stable": true, "elastic_constants_GPa": {"C11": 105, "C12": 22.7, "C13": 35.8, "C33": 65.2, "C44": 24.3, "C66": 21.5}, "density_g_per_cm3": 5.82, "hydrostatic_bulk_modulus_GPa": 50.1, "bulk_modulus_bounds_GPa": [50.1, 51.5], "shear_modulus_bounds_GPa": [24.1, 26.0], "universal_anisotropy_index": 0.42, "bulk_over_shear_modulus": 2.02, "young_moduli_along_x_y_z_GPa": [84.9, 84.9, 45.1], "linear_compressibilities_along_x_y_z_per_TPa": [5.12, 5.12, 9.72], "longitudinal_sound_speed_km_per_s": 3.8, "transverse_sound_speed_km_per_s": 2.08, "mean_sound_speed_km_per_s": 2.32, "debye_temperature_K": 243, "minimum_lattice_thermal_conductivity_W_per_m_K": 0.55}, "structure": {"cell": {"a": 4.335, "c": 9.716}, "sites": [["Ba", "1a", 0, 0, 0], ["Ba", "1b", 0.5, 0.5, 0.3121], ["Zn", "2c", 0.5, 0, 0.6757], ["Sb", "1a", 0, 0, 0.507], ["As", "1b", 0.5, 0.5, 0.8268], ["F", "2c", 0.5, 0, 0.1579]], "relaxed_in": "r²SCAN", "starting_structure": "a calculated one from the Open Quantum Materials Database"}, "ground_state": {"method": "r²SCAN", "program": "dft", "energy_above_hull_meV_per_atom": 10, "magnetic_order": "none"}, "notes_on_the_results": {"notes": ["The remaining notes are on the crystal's structure and ground state.", "In r²SCAN, a gap as narrow as this crystal's is often half the real one, or less."]}, "run_times": {"this_property": ["r²SCAN relaxation in a fixed cell for the elastic constants, 4 runs (8 atoms, 1,792 k-points): from 44 s (4 steps) to 65 s (5 steps) on 16 vCPUs (AMD EPYC), summing to 3.4 min."]}}